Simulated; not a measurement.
{"step": "Mo(CO)6* → Mo(CO)5* + CO*", "covered_by": "H*, 18 in the cell, or 10.8 a nm²", "face": "Mo(321)", "about": "Part of a network of reactions for the thermal atomic layer deposition of Mo on itself. The slab was cut from the crystal at rev-vdW-DF2's lattice (a = 3.149 Å), and is 8.2 Å thick, with its lowest 45% of atoms held. It has narrow (110) terraces, between close-packed steps. In rev-vdW-DF2's tests of this slab with Cl, CO and an adatom, a finer k-mesh than the energies' moved an energy of adsorption by up to 0.02 eV (0.9%), a wider cell (where the site was the same) by 0.010 eV (0.5%), and more held layers by 0.007 eV (0.4%), where the percentages are of those energies' mean size.", "method": "Plane-wave PAW DFT in our DFT code. rev-vdW-DF2 made the structures and vibrations, from starts that learned potentials proposed, and r²SCAN+rVV10, optB88-vdW and RPBE are single points on those structures. optB88-vdW is close kin to rev-vdW-DF2, so their agreement shows little. RPBE has no dispersion, so it binds large fragments too weakly, to the slab and to each other. A star marks what is adsorbed. Energies are electronic, with no zero-point energy unless they say so. PET-MAD ran with D3 dispersion. The slab is Mo99, with its lowest 45 atoms held, in a cell of 1.67 nm² by 25 Å, with a dipole correction. Its k-mesh is 2×2 shifted for structures and 2×2 shifted for energies, which are extrapolated from a Gaussian smearing of 0.2 eV. Each energy had a search for lower electronic states. rev-vdW-DF2's also tested for a magnet, and the other methods have spin only where it found one. In a bond or a structure the slab's atoms are marked (s) and the layer's (l), and z is from the slab's highest atom under the layer alone. Atoms count as bonded within 1.22 times the sum of their covalent radii plus 0.1 Å, and hollows of different stacking aren't told apart. Wavenumbers are with the slab held still, so by the reduced mass the stretch of a bond to one of its atoms is too low, by up to about half where that atom is much the lighter. The layer is held still too, so the stretch of a heavy atom's bond to one of its light atoms can be several times too low. The layer's copies are spectators, and whatever the equation names is added to them. Every structure has that same count, which stay whole on the slab but are arranged anew, and its energy is taken against the layer alone, as its own search arranged it, which needn't be the lowest way. What is added can squeeze the spectators into the rest of a small cell, which can cost more than on a wide face at this coverage. Only a metal atom that is added, bare or in a complex, may bond to spectators, and not if one of its ligands is their like. Any other bond to one counts as another species, and so as another step. Whether such a layer would form, or last at a process's temperature, isn't tested here. Each reactant and product is at its lowest found, in a cell of its own with the whole layer. But Mo(CO)6* was sought by landing the free molecule, so a lower form may lie behind a barrier. A path may pass through such a form, and the values still count from the given one.", "the_layer_alone_in_rev-vdW-DF2": {"copies_by_their_bonds": {"H to 2 Mo": 9, "H to 3 Mo": 9}}, "search": "The learned potential PET-MAD began 18 scans and 40 guesses with the bonds half made, tried tops in 80 further arrangements of the spectators, and refined the lowest. A further search put DFT's top on the clean face among the spectators. DFT tried only the lowest few paths, and a lower one may exist. Moves between sites, of the spectators too, are taken to be faster than the step.", "known_errors": ["Against 15 barriers of small molecules on Ru, Rh, Ir and NiAl, derived from measurements (three are those of functionals that match molecular beams, one of them RPBE), the mean absolute error was 0.41 eV (46% of the mean size) in rev-vdW-DF2, 0.50 (55%) in r²SCAN+rVV10, 0.35 (39%) in optB88-vdW and 0.16 (18%) in RPBE. On average rev-vdW-DF2 put the 7 from the gas 0.56 eV (77%) too low, the 5 splittings on the surface 0.29 eV (31%) too low and the 3 recombinations 0.28 eV (22%) too high. In rev-vdW-DF2, 29 differences between them of over 0.2 eV (0.87 on average) were 58% off, and 86% had the right sign. So rev-vdW-DF2 missed our pass mark (0.2 eV and 25%, with differences under 50% off and 85% right in sign). RPBE met it. Trends between faces are barely tested. No measured case had a halogen, a precursor or a large ligand, or was on Mo or a silicide.", "In all 26 whole reactions that were checked against tabulated enthalpies (of metal halides, carbonyls and RuO₄), all four methods put the way from the gaseous precursor to the film too far uphill, by a mean 1.6 to 1.9 eV a molecule (47% to 57% of the mean size). Their spread doesn't show this error, and how it's shared among the steps is unknown.", "That check is of clean faces. Among spectators only two values were checked, water's binding among O on Ru and CO's barrier to burning among O on Rh (with 0.44 of a layer, against the measured 0.5), and the mean absolute error was 0.18 eV (20% of the mean size) in rev-vdW-DF2, 0.33 (37%) in r²SCAN+rVV10, 0.18 (21%) in optB88-vdW and 0.27 (30%) in RPBE. These are too few for a pass.", "A lower arrangement may exist. A fragment that is no step's reactant has seldom had such a start.", "Of 161 random states and tops on covered faces, a search twice as long from another seed found one lower by over 0.1 eV for 29 (18%), by 1.12 eV at most, and only a higher one for 25. It found one for 1 of the 2 that had none.", "In 14 random cases with no spin in the narrower cells, VASP's r²SCAN+rVV10 gave the saddles' heights over their two ends within 0.008 eV of this program's on average (1.0% of their mean size), and 0.04 eV at worst."], "outcome": "The top is a saddle that was converged on DFT's forces, with a negative curvature along its mode. DFT relaxations from its two sides gave the structures before and after it. Those could stop at 0.05 eV/Å, so either may be a shelf and no true minimum.", "top_above_the_reactants_eV": {"covered": {"rev-vdW-DF2": 0.06, "r²SCAN+rVV10": 0.04, "optB88-vdW": 0.05, "RPBE": 0.07, "range": "0.03 eV, of values near zero (0.02 eV without RPBE)"}, "clean": {"rev-vdW-DF2": 0.02, "r²SCAN+rVV10": -0.01, "optB88-vdW": 0.02, "RPBE": 0.01}}, "top_above_the_free_molecule_eV": {"covered": {"rev-vdW-DF2": -3.61, "r²SCAN+rVV10": -4.12, "optB88-vdW": -3.04, "RPBE": -0.39, "range": "3.73 eV, 134% of their mean size (1.08 eV without RPBE)", "signs": "agree"}, "clean": {"rev-vdW-DF2": -5.33, "r²SCAN+rVV10": -5.97, "optB88-vdW": -4.92, "RPBE": -2.39}}, "rise_of_the_top_from_the_clean_face_eV": {"rev-vdW-DF2": 1.72, "r²SCAN+rVV10": 1.86, "optB88-vdW": 1.88, "RPBE": 2.0, "range": "0.28 eV, 15% of their mean size (0.16 eV without RPBE)", "signs": "agree"}, "entrance": "PET-MAD pressed the molecule through the layer onto the slab and lifted it off in several ways, and DFT relaxed only the highest point of the lowest one or two, with the height of its centre held and springs that keep its bonds from stretching far, which can raise it. A point whose layer then moved by over 0.8 Å is passed over, so the easiest way in may be lower. It lay 2.1 Å from the slab, and at -0.62 eV against the free molecule in rev-vdW-DF2. So no clear barrier over the gas was seen, but the potential may hide one further in. In rev-vdW-DF2 it takes 0.6 eV/Å to hold it there, so it's on a steep slope, and the top lies elsewhere. The layer moved by up to 0.4 Å in that relaxation, so a point further in may lie higher.", "rates": {"about": "By transition-state theory, at kT/h over the highest in free energy of the top and the two sides, with no tunnelling, diffusion or count of equivalent paths. Where two fragments meet, a constant is per site, and is to be multiplied by both coverages. The adsorbate's atoms vibrate harmonically on a rigid slab, with imaginary modes and those under 50 cm⁻¹ raised to that, which understates the entropy of what is loosely bound. They leave out the layer's own vibrations and the entropy of its arrangements. The products apart have no energy here, so no rise to them is counted.", "°C": [200, 300, 400], "forward": {"rev-vdW-DF2_zero_point_change_to_the_top_eV": -0.01, "rev-vdW-DF2_prefactor_over_the_top_at_300_°C_per_s": "2.2e+12", "log10_rate_constant_per_s": {"rev-vdW-DF2": [11.8, 11.9, 12.0], "r²SCAN+rVV10": [12.0, 12.0, 12.1], "optB88-vdW": [11.9, 12.0, 12.1], "RPBE": [11.7, 11.8, 11.9], "range": [0.3, 0.2, 0.2], "range_without_RPBE": [0.2, 0.1, 0.1]}}, "from_the_gas": {"about": "Of an ideal gas that is trapped at every collision, and then either leaves or takes this step, on 15 sites a nm². It assumes a free way to where the path begins, which may be a ready hole in the layer, so the real chance may be orders of magnitude lower.", "collisions_per_site_and_s_at_10_Pa": [5000.0, 4500.0, 4200.0], "log10_chance_per_collision_if_the_way_in_is_free": {"rev-vdW-DF2": [0.0, 0.0, 0.0], "r²SCAN+rVV10": [0.0, 0.0, 0.0], "optB88-vdW": [0.0, 0.0, 0.0], "RPBE": [-3.0, -3.9, -4.4], "range": [3.0, 3.9, 4.4], "range_without_RPBE": [0.0, 0.0, 0.0]}}}, "in_rev-vdW-DF2": {"apart": {"Mo(CO)6*": "Mo to 6 Mo; C to 3 Mo (×2); O to 1 Mo (×2); C to 4 Mo; O to 3 Mo; C to 2 Mo"}, "along_the_path": {"before": {"eV_against_the_top_on_the_structures_mesh": -0.06, "parting_Mo1–C2_Å": 2.45, "bonded": "Mo to 6 Mo; C to 3 Mo (×2); O to 1 Mo (×2); C to 4 Mo; O to 3 Mo; C to 2 Mo"}, "top": {"eV_against_the_top_on_the_structures_mesh": 0.0, "parting_Mo1–C2_Å": 2.56, "bonded": "Mo to 6 Mo; C to 3 Mo (×2); O to 1 Mo (×2); C to 4 Mo; O to 3 Mo; C to 2 Mo"}, "after": {"eV_against_the_top_on_the_structures_mesh": -0.18, "parting_Mo1–C2_Å": 3.61, "bonded": "Mo to 5 Mo; C to 4 Mo (×2); O to 1 Mo; C to 3 Mo; O to 2 Mo; O to 3 Mo; C to 1 Mo"}}, "at_the_top": {"bonds_to_the_slab_Å": {"Mo1–Mo(s)": [2.94, 2.95, 3.0, 3.04, 3.1, 3.42], "C2–Mo(s)": [2.05, 2.28, 2.31], "O3–Mo(s)": [2.14], "C4–Mo(s)": [2.14, 2.25, 2.25], "O5–Mo(s)": [2.1], "C10–Mo(s)": [2.13, 2.2, 2.22, 2.24], "O11–Mo(s)": [2.15, 2.21, 2.33], "C12–Mo(s)": [2.38, 2.56]}, "own_bonds_Å": {"Mo1–C2": 2.56, "C2–O3": 1.28, "Mo1–C4": 2.21, "C4–O5": 1.34, "Mo1–C6": 2.04, "C6–O7": 1.15, "Mo1–C8": 2.01, "C8–O9": 1.15, "Mo1–C10": 2.25, "C10–O11": 1.42, "Mo1–C12": 2.1, "C12–O13": 1.19}, "bader_charge_e": -3.42, "bader_charges_e": {"Mo1": 1.2, "C2": 0.04, "O3": -1.08, "C4": -0.14, "O5": -1.05, "C6": 0.92, "O7": -1.08, "C8": 0.93, "O9": -1.08, "C10": -0.49, "O11": -1.03, "C12": 0.51, "O13": -1.07}, "work_function_eV": {"the_layer_alone": 5.09, "with_it": 5.3}, "wavenumbers_cm-1": "51 60 67 75 90 106 122 142 150 161 172 216 266 277 293 327 350 353 362 369 380 388 394 404 409 437 447 467 476 486 518 532 557 844 1082 1281 1757 2003 2028", "to_the_nearest_spectators_Å": ["C12–H(l) 2.43", "C4–H(l) 2.73", "O3–H(l) 2.73"], "structure_Å": "Mo1 0.00 0.00 1.14; C2 2.45 0.42 0.54; O3 3.27 0.74 1.46; C4 -1.34 1.73 0.89; O5 -2.11 2.48 1.68; C6 0.77 1.26 2.55; O7 1.09 1.98 3.38; C8 -1.31 -0.39 2.61; O9 -2.05 -0.59 3.46; C10 -1.55 -1.21 0.04; O11 -2.15 -2.33 0.66; C12 0.95 -1.63 2.05; O13 1.25 -2.24 3.02; Mo(s) -0.16 -0.86 -1.67; Mo(s) 2.12 0.54 -1.48; Mo(s) -2.25 0.66 -0.73; Mo(s) 0.10 2.25 -0.76; Mo(s) -0.15 -2.92 0.13; Mo(s) 2.20 -1.79 0.03; Mo(s) 4.64 -0.10 0.05; Mo(s) -1.80 3.78 0.07; Mo(s) -2.59 -2.20 -1.62; Mo(s) -2.53 -4.41 0.00; H(l) 1.57 -3.53 0.66; H(l) -3.73 0.47 0.49; H(l) 5.96 0.31 1.32"}}, "doubts": ["Some of these results are doubtful; see the notes after them."], "notes_on_the_results": {"doubts": ["On PET-MAD 6 of 56 starts of Mo(CO)6* broke up, so it may split where it reaches the slab, as most of those starts put it in a ready hole in the layer. Its state is only the lowest that stayed whole.", "In rev-vdW-DF2 2 of 4 starts of Mo(CO)6* on the clean face didn't stay as they were. The lowest of those became Mo(CO)4* + 2 CO*, 1.09 eV below the given state, which may be short-lived.", "On a rigid slab the saddle has no imaginary mode, so its lowest one is left out of the rates."]}, "run_times": ["a search for a fragment's layers with the learned potential PET-MAD (139 atoms): 1,909 s on 16 vCPUs (AMD EPYC).", "anneals by molecular dynamics, and relaxations with a learned potential, and not DFT (117 atoms): 124 s on one shared H100.", "relaxations with a learned potential, and not DFT (117 atoms): 2 s on one shared H100.", "rev-vdW-DF2 relaxation of a slab in our DFT code, 4 runs (117 atoms): 101 to 269 s each on 16 vCPUs (AMD EPYC, Intel Xeon).", "rev-vdW-DF2 single point on a slab in our DFT code, with a search for lower electronic states, 4 runs (117 to 130 atoms): 66 to 1,246 s each on 16 vCPUs (AMD EPYC).", "a search for a fragment's poses with the learned potential PET-MAD (112 atoms): 2,072 s on 16 vCPUs (Intel Xeon).", "a search for a step's saddles with the learned potential PET-MAD, 3 runs (112 to 130 atoms): 1,377 to 3,514 s each on 16 vCPUs (AMD EPYC, Intel Xeon).", "a search for a fragment's poses among spectators with the learned potential PET-MAD (130 atoms): 2,774 s on 16 vCPUs (Intel Xeon).", "rev-vdW-DF2 search for a saddle and its ends in our DFT code, with the learned potential PET-MAD choosing the steps, 3 runs (130 atoms): 775 to 5,708 s each on 16 vCPUs (AMD EPYC).", "r²SCAN+rVV10 single point on a slab in our DFT code, with a search for lower electronic states, 2 runs (117 to 130 atoms): 275 to 314 s each on 16 vCPUs (AMD EPYC).", "optB88-vdW single point on a slab in our DFT code, with a search for lower electronic states, 2 runs (117 to 130 atoms): 72 to 139 s each on 16 vCPUs (AMD EPYC, Intel Xeon).", "RPBE single point on a slab in our DFT code, with a search for lower electronic states, 2 runs (117 to 130 atoms): 77 to 104 s each on 16 vCPUs (Intel Xeon).", "rev-vdW-DF2 force constants of an adsorbate by finite differences in our DFT code, 3 runs (130 atoms): 1,167 to 1,263 s each on 16 vCPUs (AMD EPYC)."]}